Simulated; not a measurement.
{"formula": "ZrCu5Al7", "space_group": "Imm2", "property": "plasma frequency and Fermi velocity", "method": {"name": "r²SCAN", "program": "The DFT code and BoltzTraP2 26.3.1", "known_error": "In our tests on 28 metals, its plasma frequencies missed the measured ones by 13% in the median and were mostly too high, most of all in the magnets Fe and FeSn, at 1.7 and 2.6 times the measured."}, "notes": ["BoltzTraP2 interpolated the bands from 1245 irreducible k-points. The sums over the Fermi surface are at 300 K, without spin–orbit coupling. The plasma frequency is Drude's, unscreened. All electrons are taken to have one mean free path λ, which isn't calculated. Correlations that make electrons heavier are left out."], "values": {"plasma_frequency_eV": 4.14, "rms_fermi_velocity_1e5_m_per_s": 6.4, "resistivity_times_mean_free_path_1e-16_ohm_m2": 19.7, "lowest_plasma_frequency_eV": 3.54, "highest_plasma_frequency_eV": 4.96, "resistivity_times_mean_free_path_along_best_axis_1e-16_ohm_m2": 13.8, "resistivity_times_mean_free_path_along_worst_axis_1e-16_ohm_m2": 27.0}, "structure": {"cell": {"a": 5.049, "b": 8.549, "c": 8.511}, "sites": [["Zr", "2a", 0, 0, 0], ["Cu", "2b", 0, 0.5, 0.2627], ["Cu", "8e", 0.2483, 0.2531, 0.7426], ["Al", "2a", 0, 0, 0.3451], ["Al", "2a", 0, 0, 0.6557], ["Al", "2b", 0, 0.5, 0.7206], ["Al", "4d", 0, 0.3028, 0.4862], ["Al", "4d", 0, 0.3437, 1.0011]], "relaxed_in": "r²SCAN", "starting_structure": "a calculated one from the Alexandria database"}, "ground_state": {"method": "r²SCAN", "program": "dft", "energy_above_hull_meV_per_atom": 2, "magnetic_order": "none"}, "notes_on_the_results": {"notes": ["The plasma frequency is 4.96 eV along a, 3.79 along b and 3.54 along c, with a root mean square of 4.14. On their own k-mesh, these sums have 0.23 states per eV and atom at the Fermi level.", "The resistivity times λ is 13.8 × 10⁻¹⁶ Ω m² along a, 23.4 along b and 27.0 along c, with a harmonic mean of 19.7."]}, "run_times": {"this_property": ["r²SCAN single point with band energies, 8 runs (13 atoms, 256 k-points): from 13 s (bands at 72 k-points) to 32 s (bands at 622 k-points) on 16 vCPUs (AMD EPYC), summing to 3.1 min.", "BoltzTraP2, band interpolation and Boltzmann transport, 4 runs (13 atoms, 5 bands): from 5 s (72 irreducible k-points) to 12 s (1,245 irreducible k-points) on 4 vCPUs (AMD EPYC), summing to 33 s.", "Together these used 53 vCPU-minutes."]}}